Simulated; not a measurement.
{"formula": "RbAg2IBr2", "space_group": "P2_1/m", "property": "Bader charges", "method": {"name": "r²SCAN+rVV10, with Bader's analysis of the density", "program": "our DFT code", "known_error": "In our tests on over 100 crystals, our DFT code's and VASP's mean charges of an element differed by 0.01 e in the median, and by about 0.3 e at most, in perchlorates, where our DFT code's match a calculation with all the electrons."}, "notes": ["A Bader charge is not an oxidation state: in a salt it's usually smaller, and in an alloy it also counts how the atoms share the space.", "Our own script averages the atoms' charges, and gives any maximum of the density on a bond between two like atoms of a non-metal or metalloid to those atoms.", "The values leave out spin–orbit coupling.", "The remaining notes are on the crystal's structure and ground state.", "r²SCAN+rVV10 puts Cu's and Ag's filled d levels too high, so such a compound's gap is typically 1 to 2 eV too narrow, and can close.", "With spin–orbit coupling a gap in r²SCAN+rVV10 is usually too narrow, so it needn't be nearer the real one than the gap without."], "caution": "The crystal's structure or ground state is in some doubt; see the notes after the results.", "structure": {"cell": {"a": 8.016, "b": 5.792, "c": 8.767, "beta": 109.36}, "sites": [["Rb", "2e", 0.1653, 0.25, 0.3486], ["Ag", "4f", 0.3916, 0.0005, 0.8326], ["I", "2e", 0.724, 0.25, 0.9267], ["Br", "2e", 0.0883, 0.25, 0.7102], ["Br", "2e", 0.612, 0.25, 0.4268]], "relaxed_in": "r²SCAN+rVV10", "starting_structure": "a calculated one from the Alexandria database"}, "values": {"mean_charges_e": {"Rb": 0.86, "Ag": 0.36, "I": -0.35, "Br": -0.62}, "mean_basin_volumes_Å3": {"Rb": 29.4, "Ag": 20.7, "I": 45.6, "Br": 37.2}}, "ground_state": {"method": "r²SCAN+rVV10", "program": "our DFT code", "energy_above_hull_meV_per_atom": 14, "magnetic_order": "none"}, "notes_on_the_results": {"notes": ["The remaining notes are on the crystal's structure and ground state.", "The crystal's relaxation moved far from the starting structure."]}, "run_times": {"this_property": ["Our DFT code, r²SCAN+rVV10 single point with Bader charges (12 atoms, 120 k-points): 18 s on 16 vCPUs (Intel Xeon)."]}}